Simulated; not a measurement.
{"formula": "Hf3Rh4Si4", "space_group": "Immm", "property": "electric field gradients and quadrupole couplings", "method": {"name": "r²SCAN", "program": "dft", "known_error": "In our tests on 74 crystals, 83 quadrupole couplings of various elements lay typically 10% from the measured ones, and within 25% four times in five, though small ones can be far off."}, "notes": ["The gradients are for atoms at rest. Vzz is the tensor's principal value of largest size. A coupling is the size of eQVzz/h, for the isotope's tabulated quadrupole moment Q (Stone, IAEA, INDC(NDS)-0833, 2021). A site's number counts its element's sites in the structure's order.", "Spin–orbit coupling is left out, which can move the gradients at and beside Hf. In our tests it moved some heavy elements' by next to nothing, and Bi's in Bi₂Se₃ by over half."], "caution": "Some of these results are doubtful; see the notes after them.", "structure": {"cell": {"a": 3.832, "b": 6.822, "c": 12.93}, "sites": [["Hf", "2a", 0, 0, 0], ["Hf", "4j", 0.5, 0, 0.3775], ["Rh", "8l", 0, 0.2977, 0.3275], ["Si", "4h", 0, 0.1887, 0.5], ["Si", "4i", 0, 0, 0.2188]], "relaxed_in": "r²SCAN", "starting_structure": "a calculated one from the Alexandria database"}, "values": {"sites": {"Hf1": {"Vzz_1e21_V_per_m2": -11.1, "asymmetry": 0.51, "Vzz_axis": "along c (towards a neighbouring Si)", "isotope": "177Hf", "quadrupole_coupling_size_MHz": 906, "highest_NQR_line_MHz": 189}, "Hf2": {"Vzz_1e21_V_per_m2": -6.51, "asymmetry": 0.83, "Vzz_axis": "along c", "isotope": "177Hf", "quadrupole_coupling_size_MHz": 531, "highest_NQR_line_MHz": 105}, "Rh": {"Vzz_1e21_V_per_m2": -5.06, "asymmetry": 0.48}, "Si1": {"Vzz_1e21_V_per_m2": 3.27, "asymmetry": 0.94}, "Si2": {"Vzz_1e21_V_per_m2": 1.62, "asymmetry": 0.9}}}, "ground_state": {"method": "r²SCAN", "program": "dft", "energy_above_hull_meV_per_atom": 26, "magnetic_order": "none"}, "notes_on_the_results": {"notes": ["At Rh, Si1 and Si2, a coarser mesh of k-points may change the gradient by up to a quarter, or by 0.04 × 10²¹ V/m² where it is small.", "Where the asymmetry is near 1, Vzz's sign and axis say little."]}, "run_times": {"this_property": ["r²SCAN single point with electric field gradients (11 atoms, 1,080 k-points): 15 s on 16 vCPUs (AMD EPYC).", "r²SCAN single point with electric field gradients (11 atoms, 540 k-points): 28 s on 4 vCPUs (AMD EPYC).", "Together these used 5.9 vCPU-minutes."]}}